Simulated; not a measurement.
{"formula": "InAs", "space_group": "F-43m", "property": "relaxed structure and formation energy", "method": {"name": "r²SCAN+rVV10", "program": "dft", "known_error": "On compounds with a large volume per atom in our tests, it missed measured formation enthalpies by 0.06 eV per atom and volumes by 1.7% on average. Its competing phases and elements may have used one too. Put on one zero, their energies agreed within 0.13 meV per atom in nine of ten, but about one magnetic run in fifty ended in another state."}, "notes": ["A learned potential took the relaxation's first steps, and DFT finished it. No distortion of lower symmetry was looked for, except any that an order of spins or orbitals brings, so the crystal may be unstable against one.", "The hull is built from a list of measured and predicted phases of these elements, in the same method. Most of those were relaxed by a learned potential and then loosely by DFT, which in a few left the potential's cell as it was.", "The formation energy is relative to fcc In and grey As."], "caution": "Some of these results are doubtful; see the notes after them.", "values": {"formation_energy_eV_per_atom": -0.36, "energy_above_hull_meV_per_atom": 0, "cohesive_energy_eV_per_atom": 3.21, "band_gap_eV": 0.13, "gap_is_direct": true, "least_direct_gap_eV": 0.13, "density_g_per_cm3": 5.6, "volume_Å3_per_atom": 28.13, "magnetic_order": "none", "dimensions_of_bonding": 3, "is_polar": false, "nearest_neighbours_Å": {"In–As": 2.63}, "neighbours": {"In": "4 As at 2.63 Å [InAs₄ tetrahedron]", "As": "4 In at 2.63 Å"}, "lowest_mixture_of_other_formulas": [{"formula": "InAs3", "space_group": "R-3m", "share_of_atoms": 0.667, "formation_energy_eV_per_atom": -0.13, "structure_is_by_analogy": true}, {"formula": "In", "share_of_atoms": 0.333}], "energy_above_that_mixture_meV_per_atom": -274}, "measured": ["Measured at an unlisted temperature: a = 6.048 Å (Iandelli, Gazzetta Chimica Italiana 71, 58, 1941; COD 1537448). Cells that old were often given in kX units, and so may be 0.2% too short. The relaxed volume is 1.7% larger.", "The measured enthalpy of formation is −0.311 eV per atom, at 298 K, by tin solution calorimetry, taken here to be of the form with space group F-43m (Yamaguchi et al., Materials Transactions, JIM, 1994).", "The measured cohesive energy is 3.08 eV per atom, with the zero-point energy taken out (quoted by Jana and Śmiga, arXiv:2611.38481, 2026).", "The measured band gap is 0.417 eV, at 2 K, by photoluminescence, on a single crystal, taken here to be of the form with space group F-43m (Carré et al., arXiv:2010.15449, 2020).", "The measured binding energy of the exciton is 0.001 eV, by magnetoabsorption (quoted by Hansen et al., arXiv:2306.14036, 2023).", "The measured zero-point shift of the gap is −21 meV, from extrapolating its measured dependence on temperature (quoted by Magerat, thesis, 2025).", "The measured spin–orbit splitting of the valence-band top is 0.38 eV (quoted by Marchand et al., Journal of Materials Chemistry C, 2016).", "The measured electron mass is 0.026 mₑ (quoted by Riemelmoser et al., Nature Communications, 2026).", "The measured positron lifetime in the perfect crystal is 247 ps (quoted by Zhang et al., arXiv:1510.06471, 2015).", "The measured bulk modulus is 57.9 GPa, from the elastic constants, on a single crystal (quoted by Toher et al., arXiv:1611.05714, 2016).", "The measured isotropic shear modulus is 29.5 GPa, from the elastic constants, on a single crystal (quoted by Toher et al., arXiv:1611.05714, 2016).", "The measured isotropic Poisson's ratio is 0.282, from the elastic constants, on a single crystal (quoted by Toher et al., arXiv:1611.05714, 2016).", "The measured hardness is 3.8 GPa, a Vickers hardness (quoted by Zhou et al., arXiv:0912.4942, 2009).", "The measured pressure of the first change of structure is 7 GPa, to the rock-salt type (quoted by Majumdar et al., arXiv:1401.2318, 2014).", "The measured melting point is 1210 K (quoted by Lichter and Sommelet, 1969).", "The measured heat capacity is 23.9 J/(K·mol of atoms), at 300 K (quoted by Nath et al., arXiv:1603.06924, 2016).", "The measured standard entropy is 37.75 J/(K·mol of atoms), at 298 K, by adiabatic calorimetry (Yamaguchi et al., Journal of the Japan Institute of Metals and Materials, 1996).", "The measured linear thermal expansion is 4.52 × 10⁻⁶/K, at 300 K (quoted on the web site cleanroom.byu.edu).", "The measured thermal conductivity of the lattice is 30 W/(m K), at 300 K (quoted by Toher et al., arXiv:1407.7789, 2014).", "The measured highest Raman-active phonon that isn't an LO mode is 217 cm⁻¹, at room temperature, by Raman scattering (Liu et al., arXiv:1704.04770, 2017).", "The measured static permittivity is 15.15, at 4 K, by infrared spectroscopy (quoted by Young and Frederikse, Journal of Physical and Chemical Reference Data, 1973).", "The measured electronic permittivity is 12.25, at 300 K (quoted by Skelton et al., arXiv:2005.00277, 2020).", "The measured refractive index is 3.42, for light of 10 μm (quoted by Durvasula and Murarka, GACIAC HB-84-01, 1984).", "The measured electron mobility is 33000 cm²/(V s), at room temperature (quoted on the web site sites.ecse.rpi.edu).", "The measured hole mobility is 450 cm²/(V s), at room temperature (quoted on the web site sites.ecse.rpi.edu).", "The measured ionisation energy is 5.42 eV, on the (110) face (quoted by Cipriano et al., Nanoscale, 2020).", "The measured electron affinity is 4.9 eV (quoted by Smołka et al., Materials, 2022).", "The measured heat of fusion is 36.78 kJ per mole of atoms, at 1,210 K, by drop calorimetry, on crushed crystal fragments (Lichter and Sommelet, 1969).", "The measured elastic constants are C₁₁ = 83.3 GPa, C₁₂ = 45.3 GPa and C₄₄ = 39.6 GPa (quoted by Tanner et al., arXiv:1812.04560, 2018).", "A measured enthalpy of formation is usually for about 298 K, and from the elements in their standard states. It includes zero-point motion and the heat that the compound and its elements take up from 0 K, which a calculated formation energy leaves out.", "A measured cohesive energy includes spin–orbit coupling, which usually lowers it, and which matters only with heavier elements. Zero-point motion, which a calculated one leaves out, lowers it too, unless that has been taken out.", "A measured gap includes the effects of vibrations and of spin–orbit coupling, which usually narrow it, and an optical one is lower again by the exciton's binding. Where the gap is indirect, a value that isn't said to be direct or indirect may be the lowest direct gap.", "Measured: band gap 0.36 eV (zinc blende).", "Measured: band gap 0.35 eV (zincblende, 300 K).", "Measured: band gap 0.35 eV (298 K).", "Measured: band gap 0.36 eV (sphalerite, at Γ).", "Measured: band gap 0.36 eV.", "Measured: cohesive energy 145 kcal/mol.", "Measured: cohesive energy 3.1 eV per atom (298 K).", "Measured: density 5.71 g/cm³ (sphalerite).", "Measured: density 5.667 g/cm³ (zincblende).", "Measured: density 5.66 g/cm³ (given as specific gravity).", "Measured: formation enthalpy -58.6 kJ/mol, or -0.304 eV/atom (298 K).", "Measured: formation enthalpy -58.6 kJ/mol (298 K).", "Measured: formation enthalpy -58.601 kJ/mol (298 K).", "Measured: volume 27.79 Å³/atom (diffraction)."], "structure": {"cell": {"a": 6.082}, "sites": [["In", "4a", 0, 0, 0], ["As", "4c", 0.25, 0.25, 0.25]], "relaxed_in": "r²SCAN+rVV10", "before_relaxation": {"source": "a measured one from the Crystallography Open Database", "space_group": "F-43m", "cell": {"a": 6.048}, "sites": [["In", "4a", 0, 0, 0], ["As", "4c", 0.25, 0.25, 0.25]]}}, "notes_on_the_results": {"notes": ["With a gap as narrow as this crystal's, r²SCAN+rVV10 can put the wrong valley lowest, as it does in Ge.", "Through its 4 As, In shares corners with 12 In (In–As–In 109°).", "Another structure of this formula, one from the Materials Project in space group P6_3mc, lies 7 meV per atom above the crystal.", "The relaxed crystal is itself among the listed phases, one from the Materials Project, and the Materials Project or the COD lists a sample in its space group.", "No moments survive from a start with parallel spins.", "The band gap is direct, at Γ.", "In r²SCAN+rVV10, a gap as narrow as this crystal's is often half the real one, or less."]}, "run_times": {"relaxation_and_ground_state": ["The learned potential PET-MAD, first guess at the structure, which DFT may not use (2 atoms): 10 s on 4 vCPUs (AMD EPYC).", "r²SCAN+rVV10 single point, 4 runs (2 atoms): from 3 s (6×6×6 k-mesh, light settings) to 4 s (6×6×6 k-mesh, spin-polarised, light settings) on 4 vCPUs (Intel Xeon), summing to 15 s.", "r²SCAN+rVV10 relaxation (2 atoms, 12×12×12 k-mesh, 4 steps): 7 s on 4 vCPUs (Intel Xeon).", "r²SCAN+rVV10 single point with band energies, 3 runs (2 atoms, 7×7×7 k-mesh): from 3 s (bands at 8 k-points) to 5 s (bands at 83 k-points) on 4 vCPUs (Intel Xeon), summing to 11 s.", "Together these used 2.9 vCPU-minutes."]}}